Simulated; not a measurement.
{"formula": "Y2ZnGa3", "space_group": "Pmm2", "property": "electric field gradients and quadrupole couplings", "method": {"name": "r²SCAN", "program": "dft", "known_error": "In our tests on 74 crystals, 83 quadrupole couplings of various elements lay typically 10% from the measured ones, and within 25% four times in five, though small ones can be far off."}, "notes": ["The gradients are for atoms at rest. Vzz is the tensor's principal value of largest size. A coupling is the size of eQVzz/h, for the isotope's tabulated quadrupole moment Q (Stone, IAEA, INDC(NDS)-0833, 2021). A site's number counts its element's sites in the structure's order."], "caution": "Some of these results are doubtful; see the notes after them.", "values": {"sites": {"Y1": {"Vzz_1e21_V_per_m2": -0.29, "asymmetry": 0.75}, "Y2": {"Vzz_1e21_V_per_m2": -0.54, "asymmetry": 0.12}, "Zn": {"Vzz_1e21_V_per_m2": 5.04, "asymmetry": 0.16, "isotope": "67Zn", "quadrupole_coupling_size_MHz": 14.9, "highest_NQR_line_MHz": 4.44}, "Ga1": {"Vzz_1e21_V_per_m2": 3.74, "asymmetry": 0.85, "Vzz_axis": "along a", "isotope": "69Ga", "quadrupole_coupling_size_MHz": 15.4, "highest_NQR_line_MHz": 8.6}, "Ga2": {"Vzz_1e21_V_per_m2": 2.64, "asymmetry": 0.43, "Vzz_axis": "along a", "isotope": "69Ga", "quadrupole_coupling_size_MHz": 10.9, "highest_NQR_line_MHz": 5.63}, "Ga3": {"Vzz_1e21_V_per_m2": 5.74, "asymmetry": 0.62, "Vzz_axis": "along a", "isotope": "69Ga", "quadrupole_coupling_size_MHz": 23.7, "highest_NQR_line_MHz": 12.6}}}, "structure": {"cell": {"a": 3.799, "b": 4.301, "c": 7.438}, "sites": [["Y", "1a", 0, 0, 0], ["Y", "1b", 0, 0.5, 0.4955], ["Zn", "1c", 0.5, 0, 0.667], ["Ga", "1c", 0.5, 0, 0.336], ["Ga", "1d", 0.5, 0.5, 0.1619], ["Ga", "1d", 0.5, 0.5, 0.8263]], "relaxed_in": "r²SCAN", "starting_structure": "a calculated one from the Alexandria database"}, "ground_state": {"method": "r²SCAN", "program": "dft", "energy_above_hull_meV_per_atom": 32, "magnetic_order": "none"}, "notes_on_the_results": {"notes": ["By Löwdin's projections, Ga1's p orbital along the axis of Vzz holds 0.85 electrons, and the two across it 0.87 each on average; Ga2's p orbital along the axis of Vzz holds 0.83 electrons, and the two across it 0.78 each on average; Ga3's p orbital along the axis of Vzz holds 0.86 electrons, and the two across it 0.96 each on average. These counts move charge from anions to cations, so they compare only between sites with like neighbours, and to about 0.03 electron. In our tests an imbalance of under 0.2 electron followed the gradient poorly.", "At Y1, Y2 and Zn, a coarser mesh of k-points may change the gradient by up to a quarter, or by 0.04 × 10²¹ V/m² where it is small.", "Where the asymmetry is near 1, Vzz's sign and axis say little."]}, "run_times": {"this_property": ["r²SCAN single point with electric field gradients (6 atoms, 3,328 k-points): 35 s on 16 vCPUs (Intel Xeon).", "r²SCAN single point with electric field gradients (6 atoms, 1,568 k-points): 97 s on 4 vCPUs (Intel Xeon).", "r²SCAN single point (6 atoms, 720 k-points): 76 s on 4 vCPUs (Intel Xeon).", "Together these used 21 vCPU-minutes."]}}